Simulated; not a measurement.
{"fragment": "Rh(CH2CHCH2)", "formula": "RhC3H5", "covered_by": "Al*, 12 in the cell, or 11.9 a nm²", "face": "RhAl(110)", "about": "Part of a network of reactions for the thermal atomic layer deposition of RhAl on itself. The slab was cut from the crystal at rev-vdW-DF2's lattice (a = 2.990 Å), and is 6.4 Å thick, with its lowest 50% of atoms held and Al and Rh outermost. In rev-vdW-DF2 it had the lowest surface energy of 8 endings of 5 low-index faces that aren't polar, each in its smallest cell, at chemical potentials midway between those of the film's equilibria with its two neighbouring solids. In rev-vdW-DF2's tests of this slab with Cl, CO and an adatom, a finer k-mesh than the energies' moved an energy of adsorption by up to 0.04 eV (2.3%), a wider cell (where the site was the same) by 0.009 eV (0.5%), and more held layers by 0.06 eV (3.7%), where the percentages are of those energies' mean size.", "method": "Plane-wave PAW DFT in our DFT code. rev-vdW-DF2 made the structures and vibrations, from starts that learned potentials proposed, and r²SCAN+rVV10, optB88-vdW and RPBE are single points on those structures. optB88-vdW is close kin to rev-vdW-DF2, so their agreement shows little. RPBE has no dispersion, so it binds large fragments too weakly, to the slab and to each other. A star marks what is adsorbed. Energies are electronic, with no zero-point energy unless they say so. PET-MAD ran with D3 dispersion. The slab is Al32Rh32, with its lowest 32 atoms held, in a cell of 1.01 nm² by 25 Å, with a dipole correction. Its k-mesh is 2×2 shifted for structures and 3×3 for energies, which are extrapolated from a Gaussian smearing of 0.2 eV. Each energy had a search for lower electronic states. rev-vdW-DF2's also tested for a magnet, and the other methods have spin only where it found one. In a bond or a structure the slab's atoms are marked (s) and the layer's (l), and z is from the slab's highest atom under the layer alone. Atoms count as bonded within 1.22 times the sum of their covalent radii plus 0.1 Å, and hollows of different stacking aren't told apart. Wavenumbers are with the slab held still, so by the reduced mass the stretch of a bond to one of its atoms is too low, by up to about half where that atom is much the lighter. The layer is held still too, so the stretch of a heavy atom's bond to one of its light atoms can be several times too low. The layer serves as the surface. Its atoms stay near their places in the lowest arrangement found in which all touch the slab, and none of the slab's moves by over about 1.8 Å. Each energy is taken against that layer alone. Whatever the equation names is added to the whole layer. Whether such a layer would form, or last at a process's temperature, isn't tested here.", "the_layer_alone_in_rev-vdW-DF2": {"copies_by_their_bonds": {"Al to 2 Al and 2 Rh": 8, "Al to 2 Al": 4}, "contacts_of_bonding_length_between_copies": {"Al–Al": 20}}, "known_errors": ["Against 9 binding energies of H, O and small molecules on Ru, Rh and Ir, derived from measurements, the mean absolute error was 0.33 eV (29% of the mean size) in rev-vdW-DF2, 0.49 (43%) in r²SCAN+rVV10, 0.33 (29%) in optB88-vdW and 0.29 (25%) in RPBE. In rev-vdW-DF2, all of them were too strong. RPBE's error is mostly that of NH₃ and two alkanes, which it binds too weakly or not at all. In rev-vdW-DF2, 7 differences between them of over 0.2 eV (0.61 on average) were 25% off, and 100% had the right sign. So rev-vdW-DF2 missed our pass mark (0.2 eV and 25%, with differences under 50% off and 85% right in sign). Trends between faces are barely tested. No measured case had a halogen, a precursor or a large ligand, or was on Mo or a compound.", "In all 26 whole reactions that were checked against tabulated enthalpies (of metal halides, carbonyls and RuO₄), all four methods put the way from the gaseous precursor to the film too far uphill, by a mean 1.6 to 1.9 eV a molecule (47% to 57% of the mean size). Their spread doesn't show this error, and how it's shared among the steps is unknown.", "That check is of clean faces. Among spectators only two values were checked, water's binding among O on Ru and CO's barrier to burning among O on Rh (with 0.44 of a layer, against the measured 0.5), and the mean absolute error was 0.18 eV (20% of the mean size) in rev-vdW-DF2, 0.33 (37%) in r²SCAN+rVV10, 0.18 (21%) in optB88-vdW and 0.27 (30%) in RPBE. These are too few for a pass.", "A lower arrangement may exist. A fragment that is no step's reactant has seldom had such a start.", "Of 161 random states and tops on covered faces, a search twice as long from another seed found one lower by over 0.1 eV for 29 (18%), by 1.12 eV at most, and only a higher one for 25. It found one for 1 of the 2 that had none.", "In 14 random cases with no spin in the narrower cells, VASP's r²SCAN+rVV10 gave the saddles' heights over their two ends within 0.008 eV of this program's on average (1.0% of their mean size), and 0.04 eV at worst."], "search": "The learned potential PET-MAD relaxed 112 starts, and then 64 changes to the lowest. Another learned potential relaxed the lowest again, with more starts. DFT relaxed 5 of the proposed structures.", "reaction": "Rh(solid) + 3 CH4(g) → Rh(CH2CHCH2)* + 3.5 H2(g)", "its_energy_eV": {"covered": {"rev-vdW-DF2": 0.71, "r²SCAN+rVV10": 0.79, "optB88-vdW": 0.67, "RPBE": 1.35, "range": "0.68 eV, 77% of their mean size (0.12 eV without RPBE)", "signs": "agree"}, "clean": {"rev-vdW-DF2": 2.93, "r²SCAN+rVV10": 3.15, "optB88-vdW": 2.84, "RPBE": 3.54}}, "rise_from_the_clean_face_eV": {"rev-vdW-DF2": -2.22, "r²SCAN+rVV10": -2.37, "optB88-vdW": -2.17, "RPBE": -2.19, "range": "0.20 eV, 9% of their mean size (0.20 eV without RPBE)", "signs": "agree"}, "in_rev-vdW-DF2": {"bonded": "Rh to 8 Al and 1 Rh; C to 1 Al", "bonded_on_the_clean_face": "Rh to 2 Al and 1 Rh", "bonds_to_the_slab_Å": {"Rh1–Al(l)": [2.61, 2.61, 2.63, 2.63, 2.94, 3.09], "Rh1–Al(s)": [2.72, 2.77], "Rh1–Rh(s)": [3.13], "C7–Al(l)": [2.08]}, "own_bonds_Å": {"Rh1–C2": 2.32, "C2–H3": 1.09, "C2–H4": 1.09, "C2–C5": 1.41, "C5–H6": 1.1, "C5–C7": 1.43, "C7–H8": 1.09, "C7–H9": 1.1}, "bader_charge_e": -2.22, "bader_charges_e": {"Rh1": -1.63, "C2": -0.12, "H3": 0.02, "H4": 0.01, "C5": -0.06, "H6": 0.03, "C7": -0.52, "H8": 0.03, "H9": 0.03}, "work_function_eV": {"the_layer_alone": 4.58, "with_it": 4.07}, "structure_Å": "Rh1 0.00 0.00 2.28; C2 -0.14 0.22 4.59; H3 0.82 0.72 4.77; H4 -1.02 0.83 4.82; C5 -0.19 -1.15 4.93; H6 0.77 -1.68 4.96; C7 -1.36 -1.92 5.19; H8 -1.21 -2.85 5.75; H9 -2.25 -1.36 5.52; Al(s) -0.91 -1.26 0.00; Al(s) 0.83 1.20 -0.02; Rh(s) 1.69 -1.23 -0.04; Al(l) -1.00 2.40 2.03; Al(l) 0.76 -2.50 1.98; Al(l) 1.70 2.40 2.42; Al(l) 2.59 -0.14 2.05; Al(l) -1.71 -2.39 3.20; Al(l) -2.61 -0.11 1.99"}, "notes": ["Rh(CH2CHCH2)* is bound differently on the clean face (Rh to 2 Al and 1 Rh), so the two faces' values are of unlike states."], "run_times": ["a search for a fragment's layers with the learned potential PET-MAD (84 atoms): 952 s on 16 vCPUs (AMD EPYC).", "anneals by molecular dynamics, and relaxations with a learned potential, and not DFT (76 atoms): 121 s on one shared H100.", "relaxations with a learned potential, and not DFT, 2 runs (76 to 85 atoms): 1 to 12 s each on one shared H100.", "rev-vdW-DF2 relaxation of a slab in our DFT code, 10 runs (76 to 85 atoms): 30 to 332 s each on 16 vCPUs (AMD EPYC, Intel Xeon).", "rev-vdW-DF2 single point on a slab in our DFT code, with a search for lower electronic states, 4 runs (76 to 85 atoms): 47 to 539 s each on 16 vCPUs (AMD EPYC, Intel Xeon).", "a search for a fragment's poses with the learned potential PET-MAD (85 atoms): 869 s on 16 vCPUs (Intel Xeon).", "r²SCAN+rVV10 single point on a slab in our DFT code, with a search for lower electronic states, 2 runs (76 to 85 atoms): 81 to 115 s each on 16 vCPUs (AMD EPYC, Intel Xeon).", "optB88-vdW single point on a slab in our DFT code, with a search for lower electronic states, 2 runs (76 to 85 atoms): 47 to 60 s each on 16 vCPUs (AMD EPYC).", "RPBE single point on a slab in our DFT code, with a search for lower electronic states, 2 runs (76 to 85 atoms): 22 to 30 s each on 16 vCPUs (AMD EPYC).", "rev-vdW-DF2 force constants of an adsorbate by finite differences in our DFT code, 2 runs (85 atoms): 304 to 399 s each on 16 vCPUs (AMD EPYC, Intel Xeon)."]}